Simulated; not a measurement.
{"formula": "RbKS", "space_group": "Pnma", "property": "point defect", "of": {"defect": "interstitial Rb"}, "method": {"name": "r²SCAN+rVV10 supercell at one k-point, searched from several starting structures in PBEsol, corrected for its size, and set against HSE06's band edges", "program": "VASP 6.6.1, with our DFT code for the band edges and the permittivity, and pydefect 0.10.1 for the correction"}, "notes": ["Charges from +1 to −1 were calculated, in a supercell of 48 atoms whose images lie 12.4 Å apart. There, at one mean-value k-point, away from Γ, VASP relaxed six defect structures with PBEsol, and then, with r²SCAN+rVV10, the best at each charge that the defect held. A relaxation stops, often at its first step in the second functional, once it is predicted to gain under 4 meV more in the first or 8 meV in the second, and that gain is counted. One that runs out of steps may have up to 50 meV left. The size correction (after Kumagai and Oba) uses a static permittivity of 7.3 to 8.0 by axis.", "Only its likeliest places were calculated, so a lower one may have been missed. Only the nearest neighbours are listed, so longer bonds may be left out. HSE06 often makes so wide a gap too narrow, by a few tenths of an eV or, in the widest, by over 2 eV, so levels may lie further from one edge or both than is given, and one just inside the true gap may be missed. The edges' error also passes into the formation energies of charged states, and of those with a shallow or localised carrier.", "The remaining notes are on the crystal's structure and ground state.", "The gap in r²SCAN+rVV10 is typically 20 to 30% too narrow, by our tests."], "caution": "The crystal's structure or ground state is in some doubt; see the notes after the results.", "structure": {"cell": {"a": 8.135, "b": 4.977, "c": 9.38}, "sites": [["Rb", "4c", 0.0209, 0.25, 0.1821], ["K", "4c", 0.1502, 0.25, 0.576], ["S", "4c", 0.2635, 0.25, 0.8923]], "relaxed_in": "r²SCAN+rVV10", "starting_structure": "a calculated one from the Materials Project"}, "values": {"host_band_gap_eV": 3.41, "stable_charges": [1, 0], "transition_levels": [{"charges": "+1/0", "above_valence_band_eV": 3.33, "below_conduction_band_eV": 0.08, "kind": "shallow donor"}], "formation_energy_with_fermi_level_at_valence_band_top_eV": {"+1": -0.93, "0": 2.41}, "formation_energy_with_fermi_level_in_mid_gap_eV": 0.78, "growth_for_these_energies": {"favours_the_defect": "most", "chemical_potentials_from_elements_at_0_K_eV": {"Rb": 0.0}, "in_equilibrium_with": ["elemental Rb"]}, "opposite_growth": {"chemical_potentials_from_elements_at_0_K_eV": {"Rb": -1.57}, "in_equilibrium_with": ["solid K₂S₂ from the Materials Project"], "adds_to_formation_energy_eV": 1.57}}, "ground_state": {"method": "r²SCAN+rVV10", "program": "our DFT code", "energy_above_hull_meV_per_atom": 0, "magnetic_order": "none"}, "notes_on_the_results": {"notes": ["Aligned by the mean electrostatic potential, HSE06's valence-band top lies 0.42 eV below r²SCAN+rVV10's, and its conduction-band bottom 0.11 eV above r²SCAN+rVV10's, whose gap is 2.88 eV with the supercell's settings. Unless it is said below, a deep level stays put while those edges move, so its depth changes by that edge's shift.", "The level (+1/0) is shallow: no deeper state of its electron was found by a search that began in PBEsol, and a hydrogen-like model with a calculated band mass of 0.32 free-electron masses binds it by roughly 0.075 eV.", "At a charge of +1, it has 1 K at 2.95 Å, 4 S at 3.04 to 3.26 Å and 3 Rb at 3.15 to 3.22 Å.", "With the Fermi level less than 0.93 eV above the valence-band top its energy is below zero, so it would form until it had pushed the Fermi level back.", "The remaining notes are on the crystal's structure and ground state.", "Learned potentials relaxed some other structures of this formula and put them higher, and DFT didn't calculate them, so one may still be lower."], "on_the_method": {"known_error": "This sort of defect wasn't checked systematically, but donors' levels deeper than 0.1 eV were 0.4 eV from measured ones on average, and anion vacancies' 0.6 eV; formation energies were 0.5 eV off for Schottky and Frenkel pairs, nearly all in halides, and a like calculation of neutral oxygen vacancies was 0.8 eV off."}}, "run_times": {"this_property": ["Our DFT code, r²SCAN single point, 2 runs (12 atoms): 12 s (24 k-points) and 26 s (108 k-points) on 4 vCPUs (AMD EPYC).", "Our DFT code, r²SCAN single point with band energies (12 atoms, 24 k-points, bands at 54 k-points): 8 s on 16 vCPUs (AMD EPYC).", "Our DFT code, r²SCAN single point with band energies (12 atoms, 24 k-points, bands at 4 k-points): 13 s on 4 vCPUs (AMD EPYC).", "Our DFT code, HSE06 single point (12 atoms, 45 k-points): 69 s on 16 vCPUs (AMD EPYC).", "Our DFT code, r²SCAN single point with band energies (12 atoms, 54 k-points, bands at 4 k-points): 10 s on 4 vCPUs (AMD EPYC).", "Our DFT code, r²SCAN DFPT Γ-point phonons, permittivity and Born charges with their ground state (12 atoms, 54 k-points, further k-points of its own for the field's response): 37 s on 16 vCPUs (AMD EPYC).", "pydefect, finite-size charge corrections, 6 runs: 2 to 3 s each on 4 vCPUs (AMD EPYC), summing to 17 s.", "Its runs, timed or not, include those on the perfect crystal, and any on an element, but not those behind its hull of competing phases."]}}